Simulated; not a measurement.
{"film": "Al3Ti", "face": "Al₃Ti(110)", "precursor": "TiBr4", "co_reactants": ["Al(CH3)2Cl", "H2"], "about": "A calculated cycle of thermal atomic layer deposition (ALD), in growth on one face of the film itself, so it says nothing of nucleation on another material. Its values are calculated, and use a measurement only where they say so. The precursor and the process may never have been tried, and volatility wasn't calculated. * marks an adsorbed species, (g) a gas and (s) a solid. Formulas show which atoms are joined, and no multiple bonds.", "caveat": "In rev-vdW-DF2's tests of this slab with Cl, CO and an adatom, a finer k-mesh than the energies' moved an energy of adsorption by up to 0.03 eV (1.9%), a wider cell (where the site was the same) by 0.007 eV (0.5%), and more held layers by 0.07 eV (4.5%), where the percentages are of those energies' mean size.", "series": ["Thermal ALD on Al₃Ti(110) with Al(CH3)2Cl and then H2, in which the metal's precursor changes", "Thermal ALD on Al₃Ti(110) from TiBr4, in which the co-reactant changes", "Thermal ALD from TiBr4 and Al(CH3)2Cl and then H2, in which the film or its face changes"], "conditions": "TiBr4 at 10 Pa for 2 s, then Al(CH3)2Cl at 100 Pa for 10 s, then H2 at 100 Pa for 10 s, each followed by 5 s in vacuum. Single Al(CH3)2Cl units are in equilibrium with larger molecules, which are taken to land as such units with no barrier.", "method": {"slab": "The slab was cut from the crystal at rev-vdW-DF2's lattice (a = 3.833, c = 8.610 Å), and is 8.1 Å thick, with its lowest 57% of atoms held and Al outermost. In rev-vdW-DF2 it had the lowest surface energy of 23 endings of 9 low-index faces that aren't polar, each in its smallest cell, at chemical potentials midway between those of the film's equilibria with its two neighbouring solids.", "dft": "Plane-wave PAW DFT in our DFT code. Each adsorbed fragment and each step was calculated alone on a slab about 11 to 14 Å wide. Learned potentials proposed poses and paths, and rev-vdW-DF2 gave the structures and the adsorbates' harmonic vibrations. r²SCAN+rVV10, optB88-vdW and RPBE are single points on those. optB88-vdW is close kin to rev-vdW-DF2, so their agreement shows little. RPBE has no dispersion, and can leave a molecule unbound on those structures, which acts as a false barrier to its landing, so its kinetics means little for bulky precursors.", "network": "The steps were listed by rule: the loss of each ligand, the scissions of small fragments, chosen transfers of H and of ligands, and the ways to volatile products. A step outside that list may be faster. A metal complex or silane that any of our cycles doses is taken only in the pose in which it lands, even where a step makes it on the face. Some have a form that is lower by 0.2 to about 2 eV, so such a step can be far too slow. No step here joins C* to C2*, which can matter. The co-reactant by itself runs on all this cycle's steps, which depend on the precursor's ligands, so its own deposit, and whether growth counts as self-limited, can differ greatly between cycles on one face.", "rates": "Harmonic transition-state theory, on the adsorbates' own modes less a saddle's lowest, with those under 50 cm⁻¹ raised to that, and ideal gases with their full entropy. There's no tunnelling, and equivalent paths count once. Diffusion and a molecule's landing in its adsorbed state are assumed to have no barrier. An atom joins or leaves a solid, with no barrier, as a bare adatom. On a flat face a lone one usually lies well above the solid, so the last ligand may leave more easily at a real step or island. A metal atom can also do so with one of the face's O, as at a kink, and in a further run with one halogen. Either can give etching, which may or may not be real. Where DFT's layers of a compound film's own elements, or of Al or Zn, gather into islands, atoms also pass straight between those and the solids, which can speed etching as well as growth, though a step's values are a lone adatom's. Other atoms first have to leave theirs.", "simulation": "Our own mean-field rate equations, with 15 sites a nm² and nothing fitted to measurements, ran from the clean face for up to 100 cycles. Residues can go on building up for thousands, so even a growth that isn't marked as still changing may later fall, or stop. By-products never return, one with a metal, Si or B but no C or H leaves no faster than its vapour pressure in that functional allows (where it isn't also a reactant, and the calculated solids and 100 Pa of O2 can make it up; RPBE's is often many powers of ten above the others', and can give false etching), and the face keeps its structure. In a cycle, residues stay on top and block the face, and a solid that their chemical potentials favour is only noted. The precursor was also run by itself, on the steps that all its cycles on this face share, and once more with its metal's carbides, nitrides, oxides and phosphides free to grow and one atomic layer of the film within reach. Any carbon of its own can also become graphite, with no barrier, in a third such run, and in no other. In those three its own O, and its N except on a nitride, are crowded as its other fragments are. No other solid has a surface of its own, so the model can miss the growth of an oxide that ends a real window. The cycles ended sooner only where they repeated exactly, or were very slow to integrate. Any others are marked as still changing if their deposit varied by over 5% plus 0.005 atoms a nm² in the last 30, unless they swing. A swing's mean can depend on the time steps. The metal and each calculated compound of the film's two elements can grow, with no barrier to nucleation or to mixing, though a bare metal atom reaches a compound only through its pure solid, and one atomic layer of the earlier film can react in each cycle, or in the whole of a reactant's run by itself. Many windows rest on that depth. Bare foreign adatoms that are under 1e-20 a site name no solid, unless the face also holds islands of them, or bare carbon chains.", "crowding": "A fragment's binding weakens as in DFT's layers of it, or of one with the same two or more atoms other than H, and steeply beyond the densest, which a small cell can make too sharp for a large ligand. Any other, and NH3, is raised by the layer's spreading pressure times its van der Waals footprint, and if it's volatile by at most its binding. Any attraction in DFT's layers is left out, unless single atoms gather into islands. A gas with a calculated vapour pressure counts as volatile above 1e-4 Pa, a sharp switch that can itself start or stop the growth. Only this cycle's own layers lend their curves, so another cycle on this face may crowd the same fragment differently. A molecule that may lie on top of the layer takes almost no room, so one that evaporates slowly can pile up past a layer. A metal complex's saddle is raised as its reactants are, and any other by the mean of its two sides. There are no hydrogen bonds between unlike species, so NH3 and H2O are hindered too much. In 5678 of our rev-vdW-DF2 calculations of a fragment or a saddle in a layer of another, made after this rule was chosen, the mean rise was 0.52 eV, and 0.80 eV by this rule, whose mean error was 0.50 eV (77% of the rises' mean size). 40% of those layers were of O, CO, Cl or F, and 75% on pure metals. A full layer can jam, since a step's products need their whole size in it, which can give a false lack of growth. Growth can be very sensitive to those sizes: making one residue 7% smaller cut one cycle's a hundredfold, and giving fragments that differ only in H their own sizes, in place of one, moved some onsets by over 200 K, in several functionals alike. The model also assumes that H crowds only H, that bare metal atoms crowd only each other, that a co-reactant's own O, N, halogen, Si, B, Al or Zn species crowd only each other (but for O beside a halide or oxide precursor), and that all the rest crowd each other. In DFT's layers those groups do crowd each other. The assumption stands in for a real layer's defects and for reactions on top of it, so the groups' amounts can add up to more than a real face holds. One further run has a single group."}, "checks_against_measurements": ["This model missed our pass mark against published processes (70% of each outcome right, and temperatures within 50 K, better than guessing their median and 75% in order). So did an earlier version, whose cases guided its changes. It ran at its own doses, on flat faces, and is fitted to no case, but wasn't built blind to any. Growth counted, self-limited or not, at any temperature that the paper tried, unless one foreign solid stayed favoured. The figures are rev-vdW-DF2's. Its new cases are too few for a pass. Of 6 processes that grew the metal, it grew it in 3, but all of those are just old cases with one more dose. In 6 that grew an oxide or a nitride, it grew no metal, but nothing else either. For 7 precursors, its temperatures of decomposition were a mean 219 K from the published ones (42% of the absolute temperature; +162 K with its sign), or 120 K (23%; +40 K) if their carbon can become graphite, against 85 K for guessing their median. Many of the published ones are only upper bounds, and one is disputed. On the old cases, which are no test of the changes, it grew the metal in 19 of the 24 that did (RPBE in 4, and rev-vdW-DF2 in 2 if every adsorbate crowds every other), and wrongly in 3 of the 11 that didn't. It was off by 78 K (16%; +58 K) in 18 lowest reported temperatures of growth, against 47 K for guessing, and by 267 K (50%; +255 K) in 8 of decomposition, or 126 K (24%; +37 K) with graphite, against 86 K. Temperatures outside 50 to 650 °C count as those ends, and without graphite 9 of the 15 precursors didn't decompose below 650 °C. Most of the processes that grew the metal burn the ligands of Ru, Rh or Ir, and none confirms the model's growth from a chloride, or of a silicide or an aluminide.", "Against the tabulated enthalpies of 26 whole reactions of 12 precursors (halides, carbonyls and RuO₄), for each molecule of precursor, the mean absolute error was 1.57 eV (47% of the mean size) in rev-vdW-DF2, 1.59 (47%) in r²SCAN+rVV10, 1.94 (57%) in optB88-vdW and 1.76 (52%) in RPBE. Every one was too far uphill in every method, so the methods' spread doesn't show this error. VASP repeated three of them in all but RPBE, and was a further 0.05 to 0.36 eV uphill (2% to 13% of the error). In rev-vdW-DF2, 93 differences between them of over 0.3 eV (5.1 on average) were 15% off, and 95% had the right sign. So rev-vdW-DF2 missed our pass mark (0.5 eV and 15%). For 3 that burn two precursors' ligands, the mean absolute error was 5.53 eV (8.9% of the mean size) in rev-vdW-DF2, 4.46 (7.1%) in r²SCAN+rVV10, 5.67 (9.1%) in optB88-vdW and 4.88 (7.8%) in RPBE. So rev-vdW-DF2 missed our pass mark (the same).", "Against 15 barriers of small molecules on Ru, Rh, Ir and NiAl, derived from measurements (three are those of functionals that match molecular beams, one of them RPBE), the mean absolute error was 0.41 eV (46% of the mean size) in rev-vdW-DF2, 0.50 (55%) in r²SCAN+rVV10, 0.35 (39%) in optB88-vdW and 0.16 (18%) in RPBE. On average rev-vdW-DF2 put the 7 from the gas 0.56 eV (77%) too low, the 5 splittings on the surface 0.29 eV (31%) too low and the 3 recombinations 0.28 eV (22%) too high. In rev-vdW-DF2, 29 differences between them of over 0.2 eV (0.87 on average) were 58% off, and 86% had the right sign. So rev-vdW-DF2 missed our pass mark (0.2 eV and 25%, with differences under 50% off and 85% right in sign). RPBE met it. Trends between faces are barely tested. No measured case had a halogen, a precursor or a large ligand, or was on Mo or a silicide.", "Against 9 binding energies of H, O and small molecules on Ru, Rh and Ir, derived from measurements, the mean absolute error was 0.33 eV (29% of the mean size) in rev-vdW-DF2, 0.49 (43%) in r²SCAN+rVV10, 0.33 (29%) in optB88-vdW and 0.29 (25%) in RPBE. In rev-vdW-DF2, all of them were too strong. RPBE's error is mostly that of NH₃ and two alkanes, which it binds too weakly or not at all. In rev-vdW-DF2, 7 differences between them of over 0.2 eV (0.61 on average) were 25% off, and 100% had the right sign. So rev-vdW-DF2 missed our pass mark (0.2 eV and 25%, with differences under 50% off and 85% right in sign). Trends between faces are barely tested. No measured case had a halogen, a precursor or a large ligand, or was on Mo or a compound."], "this_network": {"fragments": 68, "steps": {"with a saddle": 92, "with no saddle on their lowest proposed path": 8, "with an estimated top": 6, "dropped, since a fragment of theirs falls apart by itself": 2}, "layers": 12}, "how_steps_are_given": "Each functional's list is the reaction energy and the barrier (electronic, in eV), and log10 of the rate constant per second at 200, 300 and 400 °C. All are for the bare face, and count from reactants that lie apart, so crowding changes them. A rate is the constant times each reactant's coverage, and a landing's is for one site at its dose's pressure. The bonds and the prefactor are rev-vdW-DF2's, and the prefactor goes with the electronic barrier at 300 °C. The lists of fastest steps rank only scissions, chosen transfers and desorption, and not additions or most other reverse steps, which may be faster.", "cycle": {"simulation": "rev-vdW-DF2's at 400 °C", "outcome": "etching, with solid C favoured; a dose converts or removes nearly all of the main solid within reach, so the amounts may depend on that assumed depth", "route": "A closed route for one unit of film, which doesn't run at any useful rate. It's pieced together from the commonest steps in any of that simulation's cycles, with a preference for taking up a co-reactant and for ordinary by-products. On balance this route takes up no H2.", "net": {"reaction": "TiBr4(g) + 13/4 [Al(CH3)2Cl]2(g) → Al3Ti(s) + 4/3 AlBr3(g) + 13/6 AlCl3(g) + 13/2 C2H4(g) + 13/2 H2(g)", "electronic energy, and free energy at 200, 300 and 400 °C with each gas at 1 bar, in eV": {"rev-vdW-DF2": [11.31, 3.06, 1.62, 0.19], "r²SCAN+rVV10": [12.69, 4.44, 3.0, 1.57], "optB88-vdW": [11.92, 3.68, 2.23, 0.81], "RPBE": [10.23, 1.98, 0.54, -0.89]}, "agreement": "The functionals agree on the sign at 300 °C, where they differ by up to 2.46 eV, or 133% of its mean size.", "by_other_methods": {"about": "Enthalpy at 298 K, partly from measurement. The gases and the solid's free atoms are in each method, in Gaussians, with rev-vdW-DF2's vibrations. The atoms condense by their elements' measured enthalpies of sublimation (CRC Handbook, 2000), and a compound forms from its elements in rev-vdW-DF2. It has no spin–orbit coupling, whose lowering of a heavy atom would put deposition further downhill. No rate or simulation uses it. Against the tabulated enthalpies of 12 reductions of gaseous halides and oxides by H₂, the mean absolute error was 0.46 eV (20% of the mean size) in ωB97M-V, 0.55 (23%) in ωB97M(2) and 0.35 (15%) in CCSD(T). So ωB97M-V missed our pass mark (0.5 eV and 15%). On the 26 reactions by which the slabs' methods were checked, the mean absolute error was 0.72 eV (21% of the mean size) in ωB97M-V, 0.85 (25%) in ωB97M(2) and 0.32 (9.4%) in CCSD(T). On the 3 that burn ligands, the mean absolute error was 1.68 eV (2.7% of the mean size) in ωB97M-V, 1.68 (2.7%) in ωB97M(2) and 0.32 (2.1%) in CCSD(T) (on the 1 that gave a value). No scored case had Rh or Ir.", "enthalpy_at_25_°C_eV": {"CCSD(T)": 10.07, "ωB97M-V": 10.4, "ωB97M(2)": 10.79}}}, "doses": [{"dose": "TiBr4", "sum": "TiBr4(g) + 13/3 Al* → Al3Ti(s) + 4/3 AlBr3(g)", "steps": [{"step": "TiBr4(g) → TiBr4*", "rev-vdW-DF2": [-2.3, 0.0, 3.6, 3.6, 3.5], "r²SCAN+rVV10": [-2.47, 0.0, 3.6, 3.6, 3.5], "optB88-vdW": [-2.31, 0.0, 3.6, 3.6, 3.5], "RPBE": [-1.0, 0.0, 3.6, 3.6, 3.5]}, {"step": "TiBr4* + Al* → TiBr3* + AlBr*", "rev-vdW-DF2": [-0.03, 0.56, 7.3, 8.3, 9.1], "r²SCAN+rVV10": [-0.15, 0.61, 6.8, 7.9, 8.7], "optB88-vdW": [-0.04, 0.54, 7.5, 8.5, 9.2], "RPBE": [-0.26, 0.47, 8.2, 9.1, 9.7], "bonds_at_the_saddle": "Ti–Br 4.51 Å, Br–Al 3.06 Å", "log10_prefactor": 13.2}, {"step": "TiBr3* → TiBr2* + Br*", "note": "Its lowest proposed path had no saddle. Any further barrier is the height of a pose on that path over the lowest one.", "rev-vdW-DF2": [0.2, 0.27, 10.5, 11.1, 11.5], "r²SCAN+rVV10": [0.2, 0.26, 10.6, 11.2, 11.6], "optB88-vdW": [0.2, 0.26, 10.6, 11.2, 11.6], "RPBE": [0.09, 0.21, 11.2, 11.6, 12.0], "log10_prefactor": 13.5}, {"step": "TiBr2* → TiBr* + Br*", "rev-vdW-DF2": [0.6, 0.73, 4.7, 6.1, 7.0], "r²SCAN+rVV10": [0.54, 0.68, 5.3, 6.5, 7.4], "optB88-vdW": [0.59, 0.72, 4.8, 6.1, 7.1], "RPBE": [0.37, 0.55, 6.6, 7.6, 8.3], "bonds_at_the_saddle": "Ti–Br 3.49 Å", "log10_prefactor": 12.5}, {"step": "TiBr* → Ti* + Br*", "rev-vdW-DF2": [0.86, -0.3, 2.0, 3.5], "r²SCAN+rVV10": [0.97, 1.27, -0.9, 1.4, 3.1], "optB88-vdW": [0.87, 1.22, -0.4, 1.9, 3.5], "RPBE": [1.0, 1.31, -1.4, 1.1, 2.8], "bonds_at_the_saddle": "Ti–Br 4.88 Å", "log10_prefactor": 12.6}, {"step": "Al* + Br* → AlBr*", "times": "1/3", "rev-vdW-DF2": [-0.22, 0.39, 8.2, 9.0, 9.5], "r²SCAN+rVV10": [-0.28, 0.47, 7.4, 8.3, 8.9], "optB88-vdW": [-0.22, 0.39, 8.3, 9.0, 9.5], "RPBE": [-0.27, 0.39, 8.2, 9.0, 9.5], "bonds_at_the_saddle": "Al–Br 2.91 Å", "log10_prefactor": 12.4}, {"step": "AlBr* + Br* → AlBr2*", "times": "4/3", "rev-vdW-DF2": [-0.33, 0.0, 12.4, 12.4, 12.4], "r²SCAN+rVV10": [-0.33, 0.02, 12.1, 12.1, 12.2], "optB88-vdW": [-0.32, 0.0, 12.4, 12.4, 12.4], "RPBE": [-0.24, 0.06, 11.7, 11.8, 11.9], "bonds_at_the_saddle": "Al–Br 3.17 Å", "log10_prefactor": 12.4}, {"step": "AlBr2* + Br* → AlBr3*", "times": "4/3", "rev-vdW-DF2": [-0.06, 0.03, 11.8, 11.9, 11.9], "r²SCAN+rVV10": [-0.07, 0.05, 11.7, 11.8, 11.8], "optB88-vdW": [-0.08, 0.03, 11.8, 11.9, 11.9], "RPBE": [0.01, 0.13, 10.8, 11.1, 11.2], "bonds_at_the_saddle": "Al–Br 3.06 Å", "log10_prefactor": 12.2}, {"step": "AlBr3* → AlBr3(g)", "times": "4/3", "rev-vdW-DF2": [2.2, 2.2, -5.9, -2.0, 0.7], "r²SCAN+rVV10": [2.27, 2.27, -6.6, -2.6, 0.2], "optB88-vdW": [2.18, 2.18, -5.7, -1.9, 0.8], "RPBE": [1.28, 1.28, 3.9, 6.1, 7.6], "log10_prefactor": 17.3}, {"step": "Ti* → Ti(s)", "reaction_energy_eV": {"rev-vdW-DF2": -0.8, "r²SCAN+rVV10": -0.58, "optB88-vdW": -0.79, "RPBE": -0.67}}, {"step": "3 Ti(s) + Al* → Ti3Al(s)", "times": "1/3", "reaction_energy_eV": {"rev-vdW-DF2": -1.16, "r²SCAN+rVV10": -1.32, "optB88-vdW": -1.14, "RPBE": -1.13}}, {"step": "1/2 Ti3Al(s) + Al* → 3/2 TiAl(s)", "times": "2/3", "reaction_energy_eV": {"rev-vdW-DF2": -0.7, "r²SCAN+rVV10": -0.82, "optB88-vdW": -0.68, "RPBE": -0.68}}, {"step": "1/2 TiAl(s) + Al* → 1/2 Al3Ti(s)", "times": "2", "reaction_energy_eV": {"rev-vdW-DF2": -0.42, "r²SCAN+rVV10": -0.49, "optB88-vdW": -0.39, "RPBE": -0.41}}]}, {"dose": "Al(CH3)2Cl", "sum": "13/4 [Al(CH3)2Cl]2(g) → 13/6 AlCl3(g) + 13/3 Al* + 39/2 H2(g) + 13 C*", "steps": [{"step": "[Al(CH3)2Cl]2(g) → 2 Al(CH3)2Cl*", "times": "13/4", "rev-vdW-DF2": [-0.81, 0.0, 4.4, 2.6, 1.0], "r²SCAN+rVV10": [-0.75, 0.0, 4.7, 3.8, 2.2], "optB88-vdW": [-0.73, 0.0, 4.5, 3.0, 1.4], "RPBE": [0.57, 0.57, -8.7, -9.1, -9.3]}, {"step": "Al(CH3)2Cl* → Al(CH3)Cl* + CH3*", "times": "13/2", "note": "Its lowest proposed path had no saddle. Any further barrier is the height of a pose on that path over the lowest one.", "rev-vdW-DF2": [-0.24, 0.0, 13.0, 13.1, 13.1], "r²SCAN+rVV10": [-0.27, 0.0, 13.0, 13.1, 13.1], "optB88-vdW": [-0.25, 0.0, 13.0, 13.1, 13.1], "RPBE": [-0.39, 0.0, 13.0, 13.1, 13.1], "log10_prefactor": 13.1}, {"step": "Al(CH3)Cl* → AlCl* + CH3*", "times": "13/3", "rev-vdW-DF2": [0.51, 0.51, 7.6, 8.4, 9.0], "r²SCAN+rVV10": [0.56, 0.56, 7.6, 8.4, 9.0], "optB88-vdW": [0.49, 0.49, 7.5, 8.3, 8.9], "RPBE": [0.41, 0.45, 7.6, 8.4, 8.9], "bonds_at_the_saddle": "Al–C 2.56 Å", "log10_prefactor": 12.9}, {"step": "AlCl* → Al* + Cl*", "times": "13/3", "rev-vdW-DF2": [0.28, 0.68, 5.3, 6.5, 7.4], "r²SCAN+rVV10": [0.83, 3.6, 5.2, 6.3], "optB88-vdW": [0.28, 0.67, 5.4, 6.6, 7.5], "RPBE": [0.33, 0.73, 4.8, 6.1, 7.1], "bonds_at_the_saddle": "Al–Cl 2.77 Å", "log10_prefactor": 12.5}, {"step": "Al(CH3)Cl* + Cl* → Al(CH3)Cl2*", "times": "13/6", "rev-vdW-DF2": [-0.22, 0.01, 12.3, 12.3, 12.3], "r²SCAN+rVV10": [-0.23, 0.03, 12.1, 12.1, 12.2], "optB88-vdW": [-0.23, 0.0, 12.4, 12.4, 12.4], "RPBE": [-0.14, 0.07, 11.6, 11.8, 11.9], "bonds_at_the_saddle": "Al–Cl 3.28 Å", "log10_prefactor": 12.4}, {"step": "Al(CH3)Cl2* → AlCl2* + CH3*", "times": "13/6", "rev-vdW-DF2": [0.38, 0.38, 8.6, 9.2, 9.6], "r²SCAN+rVV10": [0.44, 0.44, 8.6, 9.2, 9.7], "optB88-vdW": [0.38, 0.38, 8.4, 9.1, 9.5], "RPBE": [0.28, 0.37, 8.3, 9.0, 9.5], "bonds_at_the_saddle": "Al–C 2.65 Å", "log10_prefactor": 12.6}, {"step": "AlCl2* + Cl* → AlCl3*", "times": "13/6", "rev-vdW-DF2": [-0.2, 0.04, 11.8, 11.9, 11.9], "r²SCAN+rVV10": [-0.23, 0.05, 11.6, 11.7, 11.8], "optB88-vdW": [-0.22, 0.03, 11.8, 11.9, 11.9], "RPBE": [-0.14, 0.11, 11.0, 11.2, 11.4], "bonds_at_the_saddle": "Al–Cl 3.10 Å", "log10_prefactor": 12.2}, {"step": "AlCl3* → AlCl3(g)", "times": "13/6", "rev-vdW-DF2": [2.06, 2.06, -4.8, -1.2, 1.4], "r²SCAN+rVV10": [2.14, 2.14, -5.7, -1.9, 0.8], "optB88-vdW": [2.05, 2.05, -4.6, -1.0, 1.5], "RPBE": [1.22, 1.22, 4.2, 6.3, 7.7], "log10_prefactor": 17.0}, {"step": "CH3* → CH2* + H*", "times": "13", "rev-vdW-DF2": [0.15, 0.98, 3.3, 4.8, 5.8], "r²SCAN+rVV10": [0.12, 0.95, 3.6, 5.0, 6.0], "optB88-vdW": [0.17, 1.08, 2.2, 3.9, 5.1], "RPBE": [0.5, 1.29, 0.0, 2.0, 3.5], "bonds_at_the_saddle": "C–H 1.68 Å", "log10_prefactor": 13.3}, {"step": "CH2* → CH* + H*", "times": "13", "rev-vdW-DF2": [0.23, 0.62, 7.5, 8.5, 9.2], "r²SCAN+rVV10": [0.24, 0.68, 6.9, 7.9, 8.7], "optB88-vdW": [0.27, 0.65, 7.2, 8.2, 8.9], "RPBE": [0.42, 0.71, 6.6, 7.7, 8.5], "bonds_at_the_saddle": "C–H 1.67 Å", "log10_prefactor": 14.0}, {"step": "CH* → C* + H*", "times": "13", "rev-vdW-DF2": [0.78, 1.22, 1.5, 3.6, 5.0], "r²SCAN+rVV10": [0.83, 1.34, 0.3, 2.6, 4.2], "optB88-vdW": [0.74, 1.19, 1.8, 3.8, 5.3], "RPBE": [0.88, 1.3, 0.7, 2.9, 4.4], "bonds_at_the_saddle": "C–H 1.82 Å", "log10_prefactor": 14.3}, {"step": "2 H* → H2*", "times": "39/2", "note": "Its top is the highest of several saddles.", "rev-vdW-DF2": [0.25, 0.7, 6.2, 7.6, 8.6], "r²SCAN+rVV10": [0.32, 0.78, 5.4, 7.0, 8.1], "optB88-vdW": [0.21, 0.68, 6.4, 7.8, 8.8], "RPBE": [-0.02, 0.54, 7.9, 9.1, 9.9], "bonds_at_the_saddle": "H–H 0.78 Å", "log10_prefactor": 13.8}, {"step": "H2* → H2(g)", "times": "39/2", "rev-vdW-DF2": [0.05, 0.05, 11.3, 11.2, 11.1], "r²SCAN+rVV10": [0.05, 0.05, 11.3, 11.2, 11.2], "optB88-vdW": [0.06, 0.06, 11.1, 11.1, 11.0], "RPBE": [-0.01, 0.0, 11.9, 11.8, 11.6], "log10_prefactor": 11.7}]}, {"dose": "H2", "sum": "13 H2(g) + 13 C* → 13/2 C2H4(g)", "steps": [{"step": "H2(g) → H2*", "times": "13", "rev-vdW-DF2": [-0.05, 0.0, 5.8, 5.7, 5.7], "r²SCAN+rVV10": [-0.05, 0.0, 5.8, 5.7, 5.7], "optB88-vdW": [-0.06, 0.0, 5.8, 5.7, 5.7], "RPBE": [0.01, 0.01, 5.8, 5.7, 5.7]}, {"step": "H2* → 2 H*", "times": "13", "note": "Its top is the highest of several saddles.", "rev-vdW-DF2": [-0.25, 0.45, 5.3, 6.2, 6.7], "r²SCAN+rVV10": [-0.32, 0.46, 5.3, 6.2, 6.7], "optB88-vdW": [-0.21, 0.47, 5.2, 6.0, 6.6], "RPBE": [0.02, 0.55, 4.3, 5.3, 6.0], "bonds_at_the_saddle": "H–H 0.78 Å", "log10_prefactor": 10.2}, {"step": "C* + H* → CH*", "times": "13/2", "rev-vdW-DF2": [-0.78, 0.44, 8.9, 9.7, 10.3], "r²SCAN+rVV10": [-0.83, 0.5, 8.3, 9.2, 9.9], "optB88-vdW": [-0.74, 0.45, 8.9, 9.7, 10.3], "RPBE": [-0.88, 0.42, 9.1, 9.9, 10.5], "bonds_at_the_saddle": "C–H 1.82 Å", "log10_prefactor": 13.6}, {"step": "CH* + C* → CHC*", "times": "13/2", "rev-vdW-DF2": [-0.39, 0.48, 7.8, 8.7, 9.3], "r²SCAN+rVV10": [0.58, 6.8, 7.9, 8.6], "optB88-vdW": [-0.33, 0.45, 8.2, 9.0, 9.6], "RPBE": [-0.49, 0.41, 8.5, 9.3, 9.9], "bonds_at_the_saddle": "C–C 2.23 Å", "log10_prefactor": 12.9}, {"step": "CHC* + H* → C2H2*", "times": "13/2", "rev-vdW-DF2": [-0.56, 0.48, 8.7, 9.6, 10.2], "r²SCAN+rVV10": [-0.61, 0.45, 9.0, 9.8, 10.4], "optB88-vdW": [-0.54, 0.51, 8.4, 9.3, 10.0], "RPBE": [-0.65, 0.31, 10.6, 11.1, 11.5], "bonds_at_the_saddle": "C–H 1.72 Å", "log10_prefactor": 13.8}, {"step": "C2H2* + H* → CH2CH*", "times": "13/2", "rev-vdW-DF2": [0.06, 0.66, 6.1, 7.4, 8.2], "r²SCAN+rVV10": [0.04, 0.72, 5.5, 6.8, 7.8], "optB88-vdW": [0.04, 0.71, 5.7, 7.0, 7.9], "RPBE": [-0.14, 0.63, 6.5, 7.7, 8.5], "bonds_at_the_saddle": "C–H 1.44 Å", "log10_prefactor": 13.2}, {"step": "CH2CH* + H* → C2H4*", "times": "13/2", "rev-vdW-DF2": [-0.11, 0.75, 5.1, 6.6, 7.6], "r²SCAN+rVV10": [-0.08, 0.79, 4.8, 6.3, 7.3], "optB88-vdW": [-0.17, 0.72, 5.5, 6.9, 7.8], "RPBE": [-0.34, 0.5, 7.9, 8.8, 9.5], "bonds_at_the_saddle": "C–H 1.54 Å", "log10_prefactor": 13.2}, {"step": "C2H4* → C2H4(g)", "times": "13/2", "rev-vdW-DF2": [0.48, 0.48, 12.0, 12.8, 13.1], "r²SCAN+rVV10": [0.52, 0.52, 11.6, 12.5, 13.1], "optB88-vdW": [0.5, 0.5, 11.8, 12.6, 13.1], "RPBE": [-0.17, 0.0, 13.0, 13.1, 13.1], "log10_prefactor": 17.0}]}]}, "competing_reactions": {"fastest_steps_of_each_reactant_and_ligand": {"TiBr4*": [{"step": "TiBr4* → TiBr3* + Br*", "note": "Its lowest proposed path had no saddle. Any further barrier is the height of a pose on that path over the lowest one.", "rev-vdW-DF2": [0.18, 0.28, 10.8, 11.4, 11.9], "r²SCAN+rVV10": [0.13, 0.24, 11.2, 11.8, 12.2], "optB88-vdW": [0.18, 0.27, 10.9, 11.5, 11.9], "RPBE": [0.01, 0.21, 11.6, 12.1, 12.4], "log10_prefactor": 13.9}, {"step": "TiBr4* + Al(CH3)2* → Al(CH3)2Br* + TiBr3*", "note": "In DFT further bonds parted beyond its top.", "rev-vdW-DF2": [0.24, 0.34, 8.6, 9.2, 9.6], "r²SCAN+rVV10": [0.22, 0.32, 8.8, 9.4, 9.8], "optB88-vdW": [0.23, 0.32, 8.8, 9.4, 9.8], "RPBE": [0.17, 0.44, 7.5, 8.3, 8.9], "bonds_at_the_saddle": "Ti–Br 3.61 Å, Al–Br 2.75 Å", "log10_prefactor": 12.2}, {"step": "TiBr4* + Al* → TiBr3* + AlBr*", "values": "as above"}, {"step": "TiBr4* → TiBr4(g)", "rev-vdW-DF2": [2.3, 2.3, -6.4, -2.3, 0.5], "r²SCAN+rVV10": [2.47, 2.47, -8.2, -3.8, -0.7], "optB88-vdW": [2.31, 2.31, -6.5, -2.4, 0.5], "RPBE": [1.0, 1.0, 7.5, 9.1, 10.3], "log10_prefactor": 17.9}], "Al(CH3)2Cl*": [{"step": "Al(CH3)2Cl* → Al(CH3)Cl* + CH3*", "values": "as above"}, {"step": "Al(CH3)2Cl* → Al(CH3)2* + Cl*", "note": "Its top isn't a converged saddle, but is held where a learned potential's was.", "rev-vdW-DF2": [-0.05, 0.0, 13.0, 12.9, 12.8], "r²SCAN+rVV10": [-0.1, 0.0, 13.0, 13.1, 13.1], "optB88-vdW": [-0.05, 0.0, 12.8, 12.7, 12.7], "RPBE": [-0.16, 0.0, 13.0, 13.0, 12.9], "log10_prefactor": 12.9}, {"step": "Al(CH3)2Cl* → Al(CH3)2Cl(g)", "rev-vdW-DF2": [1.05, 1.05, 6.6, 8.4, 9.6], "r²SCAN+rVV10": [1.09, 1.09, 6.1, 8.0, 9.3], "optB88-vdW": [1.03, 1.03, 6.8, 8.5, 9.7], "RPBE": [0.18, 0.18, 13.0, 13.1, 13.1], "log10_prefactor": 17.6}], "H2*": [{"step": "H2* → H2(g)", "values": "as above"}, {"step": "H2* → 2 H*", "values": "as above"}, {"step": "H2* + Br* → HBr* + H*", "note": "Its top is the highest of several saddles.", "rev-vdW-DF2": [1.16, 1.32, -3.4, -1.2, 0.4], "r²SCAN+rVV10": [1.19, 1.37, -3.9, -1.6, 0.0], "optB88-vdW": [1.22, 1.41, -4.4, -2.0, -0.3], "RPBE": [1.23, 1.47, -5.0, -2.4, -0.7], "bonds_at_the_saddle": "H–H 1.39 Å, H–Br 1.54 Å", "log10_prefactor": 10.5}], "CH3*": [{"step": "CH3* → CH2* + H*", "values": "as above"}, {"step": "CH3* → CH3(g)", "rev-vdW-DF2": [1.94, 1.94, -4.3, -0.9, 1.4], "r²SCAN+rVV10": [1.76, 1.76, -2.4, 0.7, 2.8], "optB88-vdW": [1.95, 1.95, -4.4, -1.0, 1.3], "RPBE": [1.61, 1.61, -0.8, 2.0, 3.9], "log10_prefactor": 16.1}]}, "the_precursor_alone": {"about": "One dose and purge of the precursor on the clean face at 400 °C, in rev-vdW-DF2's simulation.", "gases_given_off_less_taken_up_per_nm2": {"TiBr3(g)": 52, "TiBr4(g)": -48, "AlBr3(g)": 11, "AlBr(g)": 0.21}, "left_on_each_nm2": {"Br*": 3.3}, "one_of_its_routes": "1/12 Al3Ti(s) + TiBr4(g) → 1/4 AlBr3(g) + 13/12 TiBr3(g)", "steps": [{"step": "TiBr4(g) → TiBr4*", "values": "as above"}, {"step": "TiBr4* → TiBr3* + Br*", "values": "as above"}, {"step": "TiBr3* → TiBr3(g)", "times": "13/12", "rev-vdW-DF2": [2.74, 2.74, -10.7, -5.8, -2.3], "r²SCAN+rVV10": [2.78, 2.78, -11.1, -6.1, -2.6], "optB88-vdW": [2.71, 2.71, -10.3, -5.5, -2.1], "RPBE": [1.61, 1.61, 1.4, 4.2, 6.1], "log10_prefactor": 18.4}, {"step": "1/3 Al3Ti(s) → 1/3 Ti(s) + Al*", "times": "1/4", "reaction_energy_eV": {"rev-vdW-DF2": 0.56, "r²SCAN+rVV10": 0.66, "optB88-vdW": 0.54, "RPBE": 0.55}}, {"step": "Ti(s) → Ti*", "times": "1/12", "reaction_energy_eV": {"rev-vdW-DF2": 0.8, "r²SCAN+rVV10": 0.58, "optB88-vdW": 0.79, "RPBE": 0.67}}, {"step": "Al* + Br* → AlBr*", "times": "1/4", "values": "as above"}, {"step": "AlBr* + Br* → AlBr2*", "times": "1/4", "values": "as above"}, {"step": "AlBr2* + Br* → AlBr3*", "times": "1/4", "values": "as above"}, {"step": "AlBr3* → AlBr3(g)", "times": "1/4", "values": "as above"}, {"step": "Ti* + Br* → TiBr*", "times": "1/12", "rev-vdW-DF2": [-0.86, 8.8, 9.4, 9.9], "r²SCAN+rVV10": [-0.97, 0.3, 9.3, 9.9, 10.2], "optB88-vdW": [-0.87, 0.36, 8.7, 9.4, 9.8], "RPBE": [-1.0, 0.31, 9.2, 9.7, 10.1], "bonds_at_the_saddle": "Ti–Br 4.88 Å", "log10_prefactor": 12.5}, {"step": "TiBr* + Br* → TiBr2*", "times": "1/12", "rev-vdW-DF2": [-0.6, 0.13, 11.1, 11.3, 11.5], "r²SCAN+rVV10": [-0.54, 0.14, 11.0, 11.2, 11.4], "optB88-vdW": [-0.59, 0.12, 11.1, 11.3, 11.5], "RPBE": [-0.37, 0.18, 10.5, 10.8, 11.1], "bonds_at_the_saddle": "Ti–Br 3.49 Å", "log10_prefactor": 12.4}, {"step": "TiBr2* + Br* → TiBr3*", "times": "1/12", "note": "Its lowest proposed path had no saddle. Any further barrier is the height of a pose on that path over the lowest one.", "rev-vdW-DF2": [-0.2, 0.07, 12.3, 12.5, 12.7], "r²SCAN+rVV10": [-0.2, 0.06, 12.5, 12.6, 12.8], "optB88-vdW": [-0.2, 0.06, 12.4, 12.6, 12.7], "RPBE": [-0.09, 0.12, 11.7, 12.1, 12.3], "log10_prefactor": 13.1}]}, "by_thermodynamics": {"about": "Each reactant's most favourable overall reaction by itself or with the film, whatever its rate, among the calculated solids and this network's gases, by rev-vdW-DF2's free energy at 300 °C.", "TiBr4": "none", "Al(CH3)2Cl": {"reaction": "2 Al3Ti(s) + Al(CH3)2Cl(g) → 1/3 AlCl3(s) + 2 TiC(s) + 20/3 Al(s) + 3 H2(g)", "electronic energy, and free energy at 200, 300 and 400 °C with each gas at 1 bar, in eV": {"rev-vdW-DF2": [-0.1, -1.39, -1.55, -1.71], "r²SCAN+rVV10": [0.02, -1.27, -1.43, -1.59], "optB88-vdW": [-0.08, -1.37, -1.53, -1.69], "RPBE": [1.24, -0.05, -0.2, -0.37]}, "agreement": "The functionals agree on the sign at 300 °C, where they differ by up to 1.35 eV, or 115% of its mean size."}, "H2": "none"}, "decomposition_in_the_gas": {"method": "Single points in Gaussian bases in our DFT code, on PBE0-D3(BJ) structures, for the single steps that a search with the learned potential OrbMol-v2 found likeliest. Saddles have transition-state theory's rates, and bonds that break without one a ceiling, from rejoining at every collision. The rates are for 10 Pa of the vapour in 100 Pa of N2, and are forward ones alone, so less is lost where the products rejoin. Surfaces, chains and routes of several steps aren't counted, and can be far faster. Against 5 measured rates of silanes' and aluminium alkyls' eliminations at high pressure, the rates were off by a mean factor of 18.1 in ωB97M-V, 19.8 in PBE0-D3(BJ) and 86.0 in r²SCAN-D4. As free-energy barriers, in ωB97M-V, 8 differences between them of over 0.2 eV (0.68 on average) were 29% off, and 100% had the right sign. So ωB97M-V missed our pass mark (tenfold, with differences under 50% off and 85% right in sign). No transition metal's rate was checked, nor the slowing at low pressure. These rates aren't in the simulation.", "TiBr4": {"fastest_at_400_°C": "TiBr4 → TiBr3 + Br", "doubts": ["Some of these results are doubtful; see the notes after them."], "log10 of a ceiling on the calculated channels' forward rate per second at 200, 300 and 400 °C": {"ωB97M-V": [-13.8, -9.1, -5.9], "PBE0-D3(BJ)": [-16.9, -11.6, -7.9], "r²SCAN-D4": [-20.5, -14.4, -10.3], "ωB97M(2)": [-18.9, -13.2, -9.3], "CCSD(T)": [-18.2, -12.6, -8.8]}, "notes_on_the_results": {"doubts": ["ωB97M-V's energy of TiBr4 → TiBr3 + Br is 44 kJ/mol below CCSD(T)'s 334 (both electronic), so the main value is unsure."]}}, "Al(CH3)2Cl": {"fastest_at_400_°C": "Al(CH3)2Cl → Al(CH3)Cl + CH3", "doubts": ["Some of these results are doubtful; see the notes after them."], "log10 of a ceiling on the calculated channels' forward rate per second at 200, 300 and 400 °C": {"ωB97M-V": [-21.8, -14.8, -9.9], "PBE0-D3(BJ)": [-19.4, -12.7, -8.2], "r²SCAN-D4": [-18.0, -11.5, -7.2], "ωB97M(2)": [-21.3, -14.4, -9.6], "CCSD(T)": [-20.6, -13.8, -9.1]}, "notes_on_the_results": {"doubts": ["The splitting of Al2(CH3)4Cl2 isn't counted as decomposition. In ωB97M-V, 0.942% of the formula units in 10 Pa are single Al(CH3)2Cl at 100 °C, and 100% at 400 °C. The total lacks their reactions with each other, and the oligomers' own channels."]}}, "H2": {"fastest_at_400_°C": "H2 → 2 H", "log10 of a ceiling on the calculated channels' forward rate per second at 200, 300 and 400 °C": {"ωB97M-V": [-39.8, -31.6, -25.8], "PBE0-D3(BJ)": [-38.0, -30.1, -24.5], "r²SCAN-D4": [-39.4, -31.3, -25.6], "ωB97M(2)": [-39.8, -31.6, -25.8], "CCSD(T)": [-40.2, -31.9, -26.1]}}}}, "simulated_growth": {"about": "Simulated every 25 °C. Growth is the metal's atoms a nm² in the last cycle, and counts from 0.15. It's unlimited, as in chemical vapour deposition, if it's over 30 or if a dose of the precursor by itself still deposits over a quarter as much after 200 to 1,900 s of it, on the shared steps, which lack any traps or routes that this cycle's add. That deposit may then still be changing, by tenfold or more. What one reactant deposits otherwise is named at about that share, and etching is a net loss of the metal. Such rates assume an endless supply of gas. Self-limited growth needn't be saturated, since the cycle may clear the residues that stop a reactant by itself. A window is where growth is self-limited, the metal's share of the deposit is within 9 at.% of the film's, the precursor doesn't go on depositing with its residues, and no foreign solid is named. One is named only if it's favoured at the end of every dose (in unlimited growth, of the precursor's), among the elements and the incomplete set of compounds, nearly all binary, that were calculated. The face also has to hold over one atom a nm² of each of its foreign elements, even if only in whole ligands, so a solid may be favoured within a window too. Of several, the one that gains most for each of its atoms is named, though another may be more stable. All four functionals put every checked deposition from a halide, a carbonyl or RuO4 too far uphill, by about half of its enthalpy's mean size, so a lack of growth, or etching, may be false even where they agree.", "doubt": "TiBr3 leaves as fast as its vapour pressure in the model allows at 175 to 200 °C in rev-vdW-DF2; 200 to 275 °C in r²SCAN+rVV10; 200 to 250 °C in optB88-vdW. That rate is an upper bound, and the pressure can be several powers of ten off, so any etching, onset or end of growth there is unsure. In rev-vdW-DF2 at 275 to 400 °C a dose converts or removes nearly all of the main solid in the one layer within reach, so with a deeper reach it might go on. Near or below the simulated amounts of C*, DFT's layers rebuild the face or react, so their saturation is unsure, and a real face may go on reacting.", "rev-vdW-DF2": {"outcomes": {"50 to 250 °C": "no growth of Al3Ti, with solid TiC favoured", "275 to 300 °C": "no growth of Al3Ti, with solid TiC favoured; a dose converts or removes nearly all of the main solid within reach, so the amounts may depend on that assumed depth", "325 °C": "etching, with solid TiC favoured; a dose converts or removes nearly all of the main solid within reach, so the amounts may depend on that assumed depth", "350 to 600 °C": "etching, with solid C favoured; a dose converts or removes nearly all of the main solid within reach, so the amounts may depend on that assumed depth", "625 to 650 °C": "etching; a dose converts or removes nearly all of the main solid within reach, so the amounts may depend on that assumed depth"}, "°C": [100, 150, 200, 250, 300, 350, 400], "Ti in a cycle": [0.018, 0, 0, -0.02, 0.018, -1.4, -3.7], "Al in a cycle": [-0.027, 0, 0.0077, -0.06, 0.053, -4.2, -11], "Ti from the precursor alone": [0, 0, 0, "etches all within reach", "etches all within reach", "etches all within reach", "etches all within reach"], "still_changing_in_the_last_cycle": "50 °C", "earlier_cycles_that_did_grow_where_the_last_doesn't,_if_ten_or_more": {"150 °C": 10}, "at_300_°C_where_the_cycles_give_no_growth": {"left_on_each_nm2": {"C*": 8.4, "Al*": 1.4}, "most_limiting_step": "CH3* → CH2* + H*, in the dose and purge of Al(CH3)2Cl. Its barrier on the bare face is 0.98 eV. Made ten times faster both ways, it raises the growth a few cycles later from 0.018 to 0.46, the most of 28 tried that pile up no residue. Over the last 20 of 200 more cycles the mean growth is 0.46 with that haste, and 0.018 without."}}, "r²SCAN+rVV10": {"outcomes": {"50 to 100 °C": "no growth of Al3Ti, with solid TiC favoured", "125 to 150 °C": "no growth of Al3Ti", "175 to 225 °C": "no growth of Al3Ti, with solid TiC favoured", "250 °C": "etching, with solid TiC favoured", "275 to 300 °C": "etching, with solid TiC favoured; a dose converts or removes nearly all of the main solid within reach, so the amounts may depend on that assumed depth", "325 to 350 °C": "etching, with solid C favoured; a dose converts or removes nearly all of the main solid within reach, so the amounts may depend on that assumed depth; the co-reactant by itself, from the clean face, goes on depositing its own metal", "375 °C": "the cycles deposit an excess of the co-reactant's metal, with solid C favoured; the co-reactant by itself, from the clean face, goes on depositing its own metal", "400 to 600 °C": "the cycles deposit an excess of the co-reactant's metal, with solid C favoured; a dose converts or removes nearly all of the main solid within reach, so the amounts may depend on that assumed depth; the co-reactant by itself, from the clean face, goes on depositing its own metal", "625 to 650 °C": "the cycles deposit an excess of the co-reactant's metal; a dose converts or removes nearly all of the main solid within reach, so the amounts may depend on that assumed depth; the co-reactant by itself, from the clean face, goes on depositing its own metal"}, "°C": [100, 150, 200, 250, 300, 350, 400], "Ti in a cycle": [0, 0, 0.023, -0.17, -3.2, -2.5, 0], "Al in a cycle": [0, 0, 0.045, -0.51, -9.5, -7.6, 91], "Ti from the precursor alone": [0, 0, -0.021, "etches all within reach", "etches all within reach", "etches all within reach", "etches all within reach"], "atoms from Al(CH3)2Cl alone, in one dose after a long exposure of the clean face": [0, 0, 0, 0, 0, 3.5, 110], "still_changing_in_the_last_cycle": "75 °C", "where_the_film_loses_almost_only_Al,_which_can't_last": "50 °C", "at_225_°C_where_the_cycles_give_no_growth": {"left_on_each_nm2": {"C*": 5.2, "TiCl2*": 0.86, "CH*": 0.17, "TiCl3*": 0.082}, "most_limiting_step": "CH3* → CH2* + H*, in the dose and purge of Al(CH3)2Cl. Its barrier on the bare face is 0.95 eV. Made ten times faster both ways, it raises the growth a few cycles later from 0.088 to 0.44, the most of 22 tried that pile up no residue. Over the last 20 of 200 more cycles the mean growth is 0.44 with that haste, and 0.088 without."}}, "optB88-vdW": {"outcomes": {"50 to 225 °C": "no growth of Al3Ti, with solid TiC favoured", "250 to 275 °C": "etching, with solid TiC favoured", "300 to 350 °C": "etching, with solid TiC favoured; a dose converts or removes nearly all of the main solid within reach, so the amounts may depend on that assumed depth", "375 to 400 °C": "etching, with solid C favoured; a dose converts or removes nearly all of the main solid within reach, so the amounts may depend on that assumed depth; the co-reactant by itself, from the clean face, goes on depositing its own metal", "425 to 650 °C": "etching, with solid C favoured; a dose converts or removes nearly all of the main solid within reach, so the amounts may depend on that assumed depth"}, "°C": [100, 150, 200, 250, 300, 350, 400], "Ti in a cycle": [0.0074, 0, -0.026, -0.36, -1.4, -3.4, -3.8], "Al in a cycle": [0, 0.0057, -0.079, -1.1, -4.3, -10, -11], "Ti from the precursor alone": [0, 0, 0, "etches all within reach", "etches all within reach", "etches all within reach", "etches all within reach"], "atoms from Al(CH3)2Cl alone, in one dose after a long exposure of the clean face": [0, 0, 0, 0, 0, 0.0085, 31], "still_changing_in_the_last_cycle": "100 to 125 °C", "where_the_film_loses_almost_only_Al,_which_can't_last": "50 °C", "at_225_°C_where_the_cycles_give_no_growth": {"left_on_each_nm2": {"C*": 11, "TiCl4*": 0.55, "AlCl2*": 0.3, "Cl*": 0.095}}}, "RPBE": {"outcomes": {"50 °C": "no growth of Al3Ti", "75 °C": "etching", "100 to 125 °C": "no growth of Al3Ti", "150 to 200 °C": "etching", "225 to 275 °C": "etching; a dose converts or removes nearly all of the main solid within reach, so the amounts may depend on that assumed depth", "300 to 375 °C": "etching; a dose converts or removes nearly all of the main solid within reach, so the amounts may depend on that assumed depth; the co-reactant by itself, from the clean face, goes on depositing its own metal", "400 to 650 °C": "etching; a dose converts or removes nearly all of the main solid within reach, so the amounts may depend on that assumed depth"}, "°C": [100, 150, 200, 250, 300, 350, 400], "Ti in a cycle": [-0.15, -0.19, -1.3, -3.8, -3.8, -3.7, -3.6], "Al in a cycle": [-0.45, -0.57, -4.0, -11, -11, -11, -11], "Ti from the precursor alone": [0, "etches all within reach", "etches all within reach", "etches all within reach", "etches all within reach", "etches all within reach", "etches all within reach"], "atoms from Al(CH3)2Cl alone, in one dose after a long exposure of the clean face": [0, 0, 0.011, 0, 1.8, 0.78, 0], "at_125_°C_where_the_cycles_give_no_growth": {"left_on_each_nm2": {"TiBr*": 2.0, "Al(CH3)*": 0.13}}}, "rev-vdW-DF2, if every adsorbate crowds every other": {"50 to 100 °C": "no growth of Al3Ti", "125 to 275 °C": "no growth of Al3Ti, with solid TiC favoured", "300 to 325 °C": "etching, with solid TiC favoured", "350 to 375 °C": "etching, with solid TiC favoured; a dose converts or removes nearly all of the main solid within reach, so the amounts may depend on that assumed depth", "400 to 575 °C": "etching, with solid C favoured; a dose converts or removes nearly all of the main solid within reach, so the amounts may depend on that assumed depth", "600 to 650 °C": "etching; a dose converts or removes nearly all of the main solid within reach, so the amounts may depend on that assumed depth"}, "rev-vdW-DF2, if a metal atom can join or leave the film with one halogen, as at a kink": {"50 to 200 °C": "no growth of Al3Ti, with solid TiC favoured", "225 to 250 °C": "no growth of Al3Ti, with solid TiC favoured; a dose converts or removes nearly all of the main solid within reach, so the amounts may depend on that assumed depth", "275 to 325 °C": "self-limited growth, with solid TiC favoured; a dose converts or removes nearly all of the main solid within reach, so the amounts may depend on that assumed depth", "350 to 600 °C": "etching, with solid C favoured; a dose converts or removes nearly all of the main solid within reach, so the amounts may depend on that assumed depth", "625 to 650 °C": "etching; a dose converts or removes nearly all of the main solid within reach, so the amounts may depend on that assumed depth"}}, "one_simulated_cycle": {"about": "Cycle 3 of rev-vdW-DF2's simulation at 400 °C, on each nm². Only the largest amounts are given.", "doses": [{"dose": "TiBr4", "gases_given_off_less_taken_up": {"TiBr3(g)": 61, "TiBr4(g)": -57, "AlBr3(g)": 15, "AlBr(g)": 0.42}, "left_after_its_purge": {"C*": 8.8, "Br*": 1.4, "C2*": 0.21}, "change_in_solids": {"Al3Ti(s)": -3.7, "Al(s)": -0.061}}, {"dose": "Al(CH3)2Cl", "gases_given_off_less_taken_up": {"Al(CH3)2Cl(g)": -1100000, "Al(CH3)3(g)": 530000, "Al(CH3)Cl2(g)": 530000, "H2(g)": 430, "AlCl3(g)": 330, "C2H2(g)": 260, "AlH(CH3)2(g)": 190}, "left_after_its_purge": {"C*": 11, "Al*": 3.8, "C2*": 0.34}, "change_in_solids": {"Al(s)": 0.061}}, {"dose": "H2", "gases_given_off_less_taken_up": {"H2(g)": -1.1, "C2H2(g)": 1.1, "C2H4(g)": 0.032}, "left_after_its_purge": {"C*": 8.1, "Al*": 3.8, "C2*": 0.57}, "change_in_solids": {}}]}, "simulated_window_up_to_400_°C": {"rev-vdW-DF2": "none", "r²SCAN+rVV10": "none", "optB88-vdW": "none", "RPBE": "none", "agreement": "No functional has one.", "rev-vdW-DF2, if every adsorbate crowds every other": "none", "rev-vdW-DF2, if a metal atom can join or leave the film with one halogen, as at a kink": "none"}}